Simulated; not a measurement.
{"formula": "IrIn2Ga", "space_group": "I4_1/amd", "property": "elastic stiffness", "method": {"name": "r²SCAN, from the stresses under strains of about 1% with the atoms relaxed, at 0 K", "program": "dft", "known_error": "In our tests of r²SCAN on semiconductors and insulators without moments, the bulk modulus was typically 6% from the measured one (167 crystals), and the shear modulus 4%, mostly too high (57). The strained cells have tetrahedra with Blöchl's correction."}, "notes": ["The constants are the independent ones, in Voigt's notation, with x along a and y in the plane of a and b.", "The first three moduli are a polycrystal's, as Hill's means of Reuss's and Voigt's bounds, and they give the sound speeds and the Debye temperature. The hydrostatic bulk modulus is a single crystal's, in the limit of zero pressure. The minimum conductivity is Cahill's estimate of what vibrations alone would carry in the same solid fully disordered, at high temperature, and isn't the crystal's.", "An elastically stable crystal can still have unstable vibrations.", "The values leave out spin–orbit coupling.", "The remaining notes are on the crystal's structure and ground state.", "In an intermetallic compound, boride, carbide or silicide of a transition metal, the gap in r²SCAN can be too wide as well as too narrow."], "caution": "Some of these results are doubtful; see the notes after them.", "values": {"bulk_modulus_GPa": 71.4, "shear_modulus_GPa": 28.2, "young_modulus_GPa": 74.9, "poisson_ratio": 0.33, "elastically_stable": true, "elastic_constants_GPa": {"C11": 169, "C12": 20.1, "C13": 12.1, "C33": 218, "C44": 15.3, "C66": 5.6}, "density_g_per_cm3": 6.79, "hydrostatic_bulk_modulus_GPa": 71.1, "bulk_modulus_bounds_GPa": [71.1, 71.7], "shear_modulus_bounds_GPa": [15.1, 41.4], "universal_anisotropy_index": 8.8, "bulk_over_shear_modulus": 2.53, "young_moduli_along_x_y_z_GPa": [166, 166, 217], "linear_compressibilities_along_x_y_z_per_TPa": [5.02, 5.02, 4.02], "longitudinal_sound_speed_km_per_s": 4.01, "transverse_sound_speed_km_per_s": 2.04, "mean_sound_speed_km_per_s": 2.28, "debye_temperature_K": 219, "minimum_lattice_thermal_conductivity_W_per_m_K": 0.47}, "structure": {"origin_choice": 2, "cell": {"a": 10.023, "c": 4.784}, "sites": [["Ir", "4a", 0, 0.75, 0.125], ["In", "8c", 0, 0, 0], ["Ga", "4b", 0, 0.25, 0.375]], "relaxed_in": "r²SCAN", "starting_structure": "a calculated one from the Alexandria database"}, "ground_state": {"method": "r²SCAN", "program": "dft", "energy_above_hull_meV_per_atom": 83, "magnetic_order": "none"}, "notes_on_the_results": {"notes": ["The crystal is so anisotropic that its polycrystal's shear modulus, and what follows from that, is only a rough guide."]}, "run_times": {"this_property": ["r²SCAN relaxation in a fixed cell for the elastic constants, 4 runs (8 atoms, 14×14×14 k-mesh): from 26 s (1 step) to 88 s (4 steps) on 16 vCPUs (AMD EPYC), summing to 3.4 min."]}}